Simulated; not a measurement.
{"step": "H in a bond of the channel → H on the interface's O, in a cell of charge +1", "site": "one of the stack's own O atoms", "place": "0.6 Å into the Si from interface 2, Si(001) under Si₄O₅N₂", "stack": "Si₄O₅N₂ on Si(001)", "series": ["a proton that crosses the interface in a stack of Si₄O₅N₂ on Si(001)"], "model": "The clean cell has 236 atoms and is 11.5 × 11.5 Å in the plane. It repeats 18 Å of Si and 11 Å of amorphous Si₄O₅N₂, with no vacuum. In the plane the Si has r²SCAN's lattice constant (a = 5.444 Å). The film is one small, fully bonded network of about 2.4 g/cm³, which stands in for the glass. The channel's atoms with one, two and three bonds to O or N number 4, 4 and 1 at interface 1, and 4, 5 and 3 at interface 2. The cell is one of 48 networks that were annealed by switching bonds under a model of springs, with six H atoms on chosen sorts of site. The learned potential PET-MAD relaxed the lowest, and r²SCAN chose among eight for a low energy, a clean gap, a small field in the channel and a usual density. The cell was aged until 47 anneals and pushes with PET-MAD proposed nothing that r²SCAN put 0.01 eV lower. r²SCAN then relaxed its atoms and its period. A real interface has many local structures, and this is only one.", "method": "Plane-wave PAW DFT in our DFT code, with waves that fade out about a cutoff of 510 eV and end at 561, the one k-point (¼, ¼, ¼) and 0.01 eV of Gaussian smearing. A model of springs sketched routes for this step, with its possible partners and the sides from which they meet. A learned potential followed those, and proposed 3 routes. The meta-GGA r²SCAN took a single point at each one's top, and relaxed the ends of each, with all atoms free in a fixed lattice. It ran a climbing-image nudged elastic band of five inner images on 2 of them, and the one with about the lowest top is given, with a preference for the named bonds and for low ends. The screened hybrid HSE06 then relaxed that route's ends and band again. The values in the double range-separated hybrid HISS are single points on HSE06's structures. A charge's periodic images are removed by this study's own solution of Komsa and Pasquarello's model for layered dielectrics. A band edge is the bulk's in the same functional, lined up by the potential in its layer. Every functional's start, top and end were solved with a search for lower electronic states. This is one step at one site of one model, and another mechanism can be lower. The energies have no vibrations, tunnelling or temperature.", "known_errors": "Against 10 measured activation energies of H₂'s reaction with dangling bonds and of the H's loss, with zero-point terms, HSE06 was 0.35 eV off on average (16% of their size). That missed our marks, but beat predicting no change between like cases. The others' mean misses were: HISS 0.36 eV (17%), r²SCAN 0.39 eV (18%). At the Si and Ge of a channel, its barriers counted from H₂ in the gas were on average 0.33 eV too low (21%), and its energies to free an H atom 0.48 eV too high (18%). Some of the measured barriers count from H₂ dissolved in the oxide, which could move that first error by 0.1 eV (6%) either way. Those are all in Si, SiGe, SiC or SiO₂, and no other material's, passivant's or step's energy was checked. In 162 cases drawn at random, a wider search from another seed found a top over 0.1 eV lower in r²SCAN for 11, by up to 1.05 eV (65% of its barrier). In 124 cases, VASP's r²SCAN barrier on the same structures differed by 0.01 eV on average (0.9%).", "notes": ["In HSE06 and r²SCAN the program warned that an end may lie above its minimum, which would make the barrier from it too low.", "In HSE06 the path passes a well of at least 0.24 eV, so it is more than one step, and only one of its tops was climbed.", "In HSE06 the path dips at least 0.18 eV under its end on that side of the top, so the barrier from that dip is higher.", "In r²SCAN another route's start, with the reactants placed otherwise, lies 0.18 eV under this one's, so the barrier from there is that much higher."], "conventions": "The reaction energy is the end's less the start's. Each is this route's own local minimum, with the reactants or the products side by side, and their lowest form can lie well under it. Atoms keep their numbers in the clean stack, but for added ones and the site's own H, which follow those, and z runs across the layers. Each near atom is given in one periodic image, so a bond may cross the cell's edge. An IAO charge is an atom's charge in our DFT code's intrinsic atomic orbitals. This thin cell's gap is wider than the bulk's, so it can hold a carrier on atoms that it would leave in a thick layer.", "bonds_in_HSE06": {"broken": ["Si6–H237", "Si14–H237"], "formed": ["Si6–Si14", "O121–H237"]}, "barrier_eV": {"HSE06": 1.63, "HISS": 1.82, "r²SCAN": 1.59}, "reverse_barrier_eV": {"HSE06": 1.55, "HISS": 1.68, "r²SCAN": 1.4}, "reaction_energy_eV": {"HSE06": 0.07, "HISS": 0.14, "r²SCAN": 0.19}, "agreement_of_the_functionals": {"spread_of_the_barrier": "0.23 eV, or 14% of HSE06's barrier", "all_give_the_reaction_energy_one_sign": true}, "paths": {"HSE06": {"distance_along_it_angstrom": [0.0, 0.93, 2.02, 2.94, 3.59, 4.43, 5.28], "uncorrected_energy_eV": [0.0, 0.33, 1.63, 0.16, -0.11, 0.13, 0.07], "lengths_angstrom": {"Si6–Si14": [3.0, 2.85, 2.45, 2.36, 2.33, 2.34, 2.35], "Si6–H237": [1.62, 1.59, 1.69, 2.5, 2.98, 2.51, 2.32], "Si14–H237": [1.61, 1.6, 1.85, 2.36, 2.47, 2.4, 2.29], "O121–H237": [2.33, 2.09, 1.33, 0.97, 1.0, 0.97, 1.01]}}, "r²SCAN": {"distance_along_it_angstrom": [0.0, 0.75, 1.43, 2.17, 3.22, 3.85, 4.71], "uncorrected_energy_eV": [0.0, 0.18, 0.76, 1.59, 0.19, 0.25, 0.19], "lengths_angstrom": {"Si6–Si14": [3.0, 2.89, 2.62, 2.42, 2.34, 2.34, 2.35], "Si6–H237": [1.63, 1.61, 1.54, 1.7, 2.69, 2.51, 2.32], "Si14–H237": [1.6, 1.58, 1.69, 1.91, 2.43, 2.41, 2.3], "O121–H237": [2.33, 2.19, 1.92, 1.33, 0.98, 0.97, 1.02]}}}, "hydrogen's_vibrations_in_r²SCAN": {"moving_atoms_with_all_others_held": ["H237"], "harmonic_modes_per_cm": {"start": [512, 1107, 1898], "top": ["1298i", 929, 1118], "end": [914, 1284, 2553]}, "zero_point_energy_to_add_eV": {"barrier": {"H": -0.091, "D": -0.064}, "reverse_barrier": {"H": -0.168, "D": -0.119}, "reaction_energy": {"H": 0.076, "D": 0.054}}}, "rates": {"about": "Estimates as (kT/h) exp(−barrier/kT), with any zero-point term above, and with no entropy or tunnelling. They are for atoms that already lie as at that end, so the supply of a reactant isn't in them. A barrier under 0.15 eV has none, nor has a path with no top between its ends, or an end that is held or that lies over a dip. The isotope ratio is from the harmonic partition functions of the modes above. An error of 0.1 eV is a factor of 18 at 125 °C, and of 6 at 400 °C.", "forward at 125 °C": {"log10_per_second": {"HSE06": -6.6, "HISS": -9.0, "r²SCAN": -6.1}, "spread_in_decades": 2.9, "rate_over_that_with_D_for_every_moving_H": 2.4}, "forward at 400 °C": {"log10_per_second": {"HSE06": 1.6, "HISS": 0.2, "r²SCAN": 1.9}, "spread_in_decades": 1.7, "rate_over_that_with_D_for_every_moving_H": 1.8}, "reverse at 125 °C": {"log10_per_second": {"r²SCAN": -2.7}, "rate_over_that_with_D_for_every_moving_H": 4.1}, "reverse at 400 °C": {"log10_per_second": {"r²SCAN": 3.9}, "rate_over_that_with_D_for_every_moving_H": 2.3}}, "electrons_in_HSE06": {"gap of Si, eV": 1.13, "start": {"iao_charges": {"H237": -0.16, "Si6": 0.57, "Si14": 0.77, "O121": -0.89}}, "top": {"iao_charges": {"H237": 0.25, "Si6": 0.27, "Si14": 0.54, "O121": -0.83}, "localised orbitals over the valence edge of Si": [{"eV": 1.05, "spin": "both", "filling": 0.0, "largest_shares": {"Si14": 0.12, "H237": 0.1, "Si156": 0.07, "Si6": 0.06}}]}, "end": {"iao_charges": {"H237": 0.38, "Si6": 0.26, "Si14": 0.41, "O121": -0.72}}}, "ends_in_HSE06": {"start": [{"atom": "H237", "bonds_angstrom": {"Si14": 1.608, "Si6": 1.623}, "bond_angles_degrees": [136.8]}, {"atom": "Si6", "bonds_angstrom": {"H237": 1.623, "N142": 1.709, "Si156": 2.26, "Si15": 2.269}, "bond_angles_degrees": [85.8, 99.6, 107.4, 116.6, 116.7, 129.6]}, {"atom": "Si14", "bonds_angstrom": {"H237": 1.608, "O121": 1.661, "Si23": 2.34, "Si26": 2.362}, "bond_angles_degrees": [90.9, 94.0, 99.7, 111.4, 112.0, 134.7]}, {"atom": "O121", "bonds_angstrom": {"Si3": 1.642, "Si14": 1.661}, "bond_angles_degrees": [107.2]}], "end": [{"atom": "H237", "bonds_angstrom": {"O121": 1.009}}, {"atom": "Si6", "bonds_angstrom": {"N142": 1.799, "Si15": 2.266, "Si156": 2.28, "Si14": 2.349}, "bond_angles_degrees": [94.4, 100.2, 109.5, 112.1, 112.7, 126.8]}, {"atom": "Si14", "bonds_angstrom": {"O121": 1.832, "Si6": 2.349, "Si23": 2.349, "Si26": 2.375}, "bond_angles_degrees": [82.0, 102.6, 108.0, 111.9, 122.1, 127.4]}, {"atom": "O121", "bonds_angstrom": {"H237": 1.009, "Si3": 1.7, "Si14": 1.832}, "bond_angles_degrees": [103.4, 118.7, 119.7]}]}, "near_atoms_in_HSE06_angstrom": {"start": {"H237": [-0.09, -0.77, 1.45], "O121": [-0.57, 1.14, 0.21], "Si6": [-0.57, -1.76, 0.26], "Si14": [-0.19, 0.8, 1.79], "Si156": [0.92, -1.58, -1.42], "N142": [-2.0, -1.31, -0.57], "O193": [2.19, -0.89, -0.72], "N130": [-0.06, -0.63, -2.51], "O221": [1.14, 1.7, -1.86], "Si3": [-1.18, 2.66, 0.18], "Si181": [-1.76, -1.02, -2.31], "Si153": [0.58, 0.84, -3.14], "O120": [-0.24, 3.13, 1.46], "Si26": [1.8, 0.82, 3.06], "Si15": [-0.24, -3.44, 1.75], "Si1": [-3.54, -1.26, 0.25], "O232": [-0.73, 3.57, -1.05], "O220": [1.34, -3.02, -2.03], "Si23": [-2.1, 0.78, 3.15], "O228": [-2.69, 0.16, -2.9], "Si11": [-3.9, 0.71, 1.61], "Si2": [-3.47, 2.76, 0.56], "Si27": [1.89, -3.1, 2.83], "Si34": [1.79, -1.18, 4.32], "Si25": [-2.03, -3.1, 3.22], "Si5": [-0.76, -5.2, 0.2]}, "top, those over 0.1 Å from the start": {"H237": [0.0, 0.0, 0.0], "O121": [-0.48, 1.21, 0.25], "Si6": [-0.58, -1.54, 0.39], "Si14": [-0.25, 0.44, 1.78], "Si3": [-1.14, 2.74, 0.24], "O120": [-0.17, 3.25, 1.44], "Si15": [-0.17, -3.35, 1.72]}, "end, those over 0.1 Å from the start": {"H237": [-1.28, 0.49, -0.29], "O121": [-0.72, 1.19, 0.17], "Si6": [-0.46, -1.56, 0.42], "Si14": [-0.22, 0.37, 1.73], "N142": [-1.92, -1.1, -0.55], "O193": [2.3, -0.89, -0.83], "Si3": [-1.25, 2.8, 0.23], "O120": [-0.18, 3.17, 1.38]}}, "other_routes_in_r²SCAN": ["Its top lies 0.14 eV over the given one's."], "run_times": ["r²SCAN relaxation in our DFT code (236 atoms): 60 s on 16 vCPUs (AMD EPYC).", "r²SCAN single point with a search for lower states in our DFT code, 4 runs (236 to 237 atoms): 93 to 239 s each on 16 vCPUs (AMD EPYC).", "sketches of the reaction's routes from a model of springs: 3 s on 2 vCPUs (Intel Xeon).", "searches for saddles and their ends with a learned potential, and not DFT (237 atoms): 29 s on one shared H100.", "r²SCAN single point in our DFT code, 3 runs (237 atoms): 37 to 49 s each on 16 vCPUs (AMD EPYC, Intel Xeon).", "r²SCAN relaxation of a reaction's end in our DFT code, 6 runs (237 atoms): 66 to 403 s each on 16 vCPUs (AMD EPYC, Intel Xeon).", "r²SCAN elastic band in our DFT code, 2 runs (237 atoms): 675 to 1,352 s each on 16 vCPUs (AMD EPYC, Intel Xeon).", "HSE06 relaxation in our DFT code (236 atoms): 245 s on 16 vCPUs (AMD EPYC).", "HSE06 single point with a search for lower states in our DFT code (236 atoms): 29 s on one H200.", "HSE06 relaxation of a reaction's end in our DFT code, 2 runs (237 atoms): 268 to 323 s each on 16 vCPUs (AMD EPYC, Intel Xeon).", "HSE06 elastic band in our DFT code (237 atoms): 1,313 s on 32 vCPUs (AMD EPYC).", "HSE06 single point with a search for lower states in our DFT code, 3 runs (237 atoms): 524 to 833 s each on 32 vCPUs (AMD EPYC, Intel Xeon).", "HISS single point with a search for lower states in our DFT code, 3 runs (237 atoms): 469 to 545 s each on 32 vCPUs (AMD EPYC, Intel Xeon).", "HISS single point with a search for lower states in our DFT code (236 atoms): 48 s on one H200.", "r²SCAN displacements of hydrogen in our DFT code, 3 runs (237 atoms): 239 to 440 s each on 16 vCPUs (Intel Xeon)."]}